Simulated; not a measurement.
{"formula": "SrCa2Ag2Al7", "space_group": "R-3m", "property": "Bader charges", "method": {"name": "r²SCAN, with Bader's analysis of the density", "program": "our DFT code", "known_error": "In our tests on over 100 crystals, our DFT code's and VASP's mean charges of an element differed by 0.01 e in the median, and by about 0.3 e at most, in perchlorates, where our DFT code's match a calculation with all the electrons."}, "notes": ["Sites are numbered by element in the order of the structure's list, and are given only where an element's atoms differ by 0.05 e or more.", "A Bader charge is not an oxidation state: in a salt it's usually smaller, and in an alloy it also counts how the atoms share the space.", "Our own script averages the atoms' charges, and gives any maximum of the density on a bond between two like atoms of a non-metal or metalloid to those atoms.", "Electrons between the atoms, as in an electride, count as an atom's unless the density has a maximum there."], "values": {"mean_charges_e": {"Sr": 1.34, "Ca": 1.28, "Ag": -1.28, "Al": -0.19}, "charges_of_unlike_sites_e": {"Al1": -0.41, "Al2": -0.16}, "mean_basin_volumes_Å3": {"Sr": 18.8, "Ca": 14.5, "Ag": 25.1, "Al": 21.4}}, "structure": {"cell": {"a": 5.657, "c": 26.843}, "sites": [["Sr", "3a", 0, 0, 0], ["Ca", "6c", 0, 0, 0.1435], ["Ag", "6c", 0, 0, 0.3358], ["Al", "3b", 0, 0, 0.5], ["Al", "18h", 0.1636, 0.8364, 0.2509]], "relaxed_in": "r²SCAN", "starting_structure": "a calculated one from the Open Quantum Materials Database"}, "ground_state": {"method": "r²SCAN", "program": "our DFT code", "energy_above_hull_meV_per_atom": 0, "magnetic_order": "none"}, "run_times": {"this_property": ["Our DFT code, r²SCAN single point with Bader charges (12 atoms, 392 k-points): 26 s on 4 vCPUs (AMD EPYC)."]}}